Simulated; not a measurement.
{"formula": "KCe3Br8", "space_group": "C2/m", "property": "band gap", "method": {"name": "HSE06, without phonons or spin–orbit coupling", "program": "dft", "known_error": "We have no test on such magnets, and in our tests on 44 magnetic insulators of 3d metals HSE06 missed the measured gap by 0.7 eV on average."}, "notes": ["The least direct gap is taken within one spin.", "HSE06's band edges were sought on its k-mesh, at points where the ground state's bands lie at or near their edges, and where its own levels pointed to a narrower gap. So a place that symmetry doesn't fix is usually taken from those bands, and is only rough.", "Coordinates of k are in the reciprocal axes of the conventional cell.", "The remaining notes are on the crystal's structure and ground state.", "An order of f orbitals can distort a crystal far more here than it really does.", "r²SCAN+U can choose the wrong magnetic order, or give one to a crystal that really has none."], "caution": "Some of these results are doubtful; see the notes after them.", "values": {"band_gap_eV": 0.96, "gap_type": "indirect", "valence_top_at": "near k = (1, 0.33, 0)", "conduction_bottom_at": "Γ", "least_direct_gap_eV": 1.1, "least_direct_gap_at": "Γ", "sizes_of_the_largest_moments_within_atomic_spheres_μB": {"Ce": 1.3}}, "structure": {"cell": {"a": 15.135, "b": 8.132, "c": 16.955, "beta": 108.75}, "sites": [["K", "2a", 0, 0, 0], ["K", "2d", 0, 0.5, 0.5], ["Ce", "4i", 0.238, 0, 0.2572], ["Ce", "8j", 0.0032, 0.2203, 0.7478], ["Br", "4i", 0.1287, 0, 0.8743], ["Br", "4i", 0.1358, 0, 0.3808], ["Br", "4i", 0.3694, 0, 0.1527], ["Br", "4i", 0.3946, 0, 0.6417], ["Br", "8j", 0.1218, 0.2575, 0.1486], ["Br", "8j", 0.1313, 0.2441, 0.6441]], "relaxed_in": "r²SCAN+U (U = 1 eV on Ce)", "starting_structure": "a calculated one from the Alexandria database"}, "ground_state": {"method": "r²SCAN+U", "program": "dft", "energy_above_hull_meV_per_atom": 51, "band_gap_eV": 0.47, "magnetic_order": "ferromagnetic", "kind_of_order_is_decided_in_this_method": false}, "notes_on_the_results": {"notes": ["Both edges belong to the majority spin.", "HSE06's state is the lower of two that were found with the d or f orbitals filled differently, by 2 meV per atom.", "The remaining notes are on the crystal's structure and ground state.", "The crystal's relaxation began in space group R-3m with 12 atoms in the primitive cell, and didn't keep that symmetry.", "The magnetic order is undecided, since an order that lay near or below parallel spins in rougher runs has no final run on this structure."]}, "run_times": {"this_property": ["HSE06 single point with band energies, 2 runs (24 atoms, 9 k-points, bands at 7 k-points, spin-polarised): 20 to 28 min each on 32 vCPUs (Intel Xeon).", "PBEsol+U single point, with its SCF unconverged (24 atoms, 3 k-points, spin-polarised): 5.1 min on 4 vCPUs (Intel Xeon).", "PBEsol+U single point, 2 runs (24 atoms, 3 k-points, spin-polarised): 60 s to 15 min each on 4 vCPUs (Intel Xeon).", "PBEsol+U search for the lowest filling of the orbitals (24 atoms, 3 k-points, spin-polarised, light settings): 2.2 min on 4 vCPUs (Intel Xeon).", "Together these used 27 vCPU-hours."]}}